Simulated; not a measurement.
{"formula": "LuAsO4", "space_group": "I4_1/amd", "property": "band gap", "method": {"name": "HSE06, without phonons or spin–orbit coupling, but for the values that name the coupling", "program": "dft"}, "values": {"band_gap_eV": 5.98, "gap_type": "direct", "valence_top_at": "Γ", "conduction_bottom_at": "Γ", "least_direct_gap_eV": 5.98, "band_gap_with_spin_orbit_eV": 5.88}, "structure": {"origin_choice": 2, "cell": {"a": 6.958, "c": 6.234}, "sites": [["Lu", "4a", 0, 0.75, 0.125], ["As", "4b", 0, 0.25, 0.375], ["O", "16h", 0, 0.067, 0.1976]], "relaxed_in": "r²SCAN", "starting_structure": "a measured one from the Crystallography Open Database"}, "ground_state": {"method": "r²SCAN", "program": "dft", "energy_above_hull_meV_per_atom": 0, "band_gap_eV": 4.71, "magnetic_order": "none"}, "notes_on_the_results": {"notes": ["The gap with spin–orbit coupling is HSE06's, less the 0.10 eV that the coupling takes from the gap in r²SCAN on this structure."], "on_the_method": {"known_error": "In our tests on crystals other than halides to which it gave 4 to 6 eV, HSE06 missed 14 measured band gaps by 0.4 eV on average, nearly always too narrow, and 28 edges of absorption by as much, either way."}}, "run_times": {"this_property": ["HSE06 single point with band energies (12 atoms, 32 k-points, bands at 2 k-points): 11 s on 16 vCPUs (AMD EPYC).", "r²SCAN+SOC single point with band energies (12 atoms, 4×4×4 k-mesh, with a search for the band edges over many further k-points): 7 s on 16 vCPUs (AMD EPYC).", "Together these used 4.8 vCPU-minutes.", "Of these, the runs added for a study of the band edges with spin–orbit coupling (methods run: r²SCAN+SOC) used 1.9 vCPU-minutes.", "A calculation may also rest on runs that weren't added for it."]}}